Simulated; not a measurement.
{"formula": "Sr2B2O5", "space_group": "P2_1/c", "property": "Bader charges", "method": {"name": "r²SCAN, with Bader's analysis of the density", "program": "our DFT code", "known_error": "In our tests on over 100 crystals, our DFT code's and VASP's mean charges of an element differed by 0.01 e in the median, and by about 0.3 e at most, in perchlorates, where our DFT code's match a calculation with all the electrons."}, "notes": ["Sites are numbered by element in the order of the structure's list, and are given only where an element's atoms differ by 0.05 e or more.", "A Bader charge is not an oxidation state: in a salt it's usually smaller, and in an alloy it also counts how the atoms share the space.", "Our own script averages the atoms' charges, and gives any maximum of the density on a bond between two like atoms of a non-metal or metalloid to those atoms.", "The remaining notes are on the crystal's structure and ground state.", "The gap in r²SCAN is typically 20 to 30% too narrow, by our tests."], "caution": "The crystal's structure or ground state is in some doubt; see the notes after the results.", "structure": {"cell": {"a": 7.768, "b": 5.337, "c": 11.877, "beta": 92.86}, "sites": [["Sr", "4e", 0.1186, 0.0459, 0.368], ["Sr", "4e", 0.376, 0.5883, 0.1604], ["B", "4e", 0.1602, 0.0451, 0.0837], ["B", "4e", 0.34, 0.5695, 0.4046], ["O", "4e", 0.0989, 0.5963, 0.6682], ["O", "4e", 0.1461, 0.2029, 0.5718], ["O", "4e", 0.2521, 0.6044, 0.5055], ["O", "4e", 0.3568, 0.1542, 0.8534], ["O", "4e", 0.3932, 0.7133, 0.8577]], "relaxed_in": "r²SCAN", "starting_structure": "a measured one from the Crystallography Open Database"}, "values": {"mean_charges_e": {"Sr": 1.66, "B": 2.4, "O": -1.62}, "charges_of_unlike_sites_e": {"O1": -1.61, "O2": -1.62, "O3": -1.66, "O4": -1.61, "O5": -1.61}, "mean_basin_volumes_Å3": {"Sr": 17.2, "B": 1.7, "O": 17.0}}, "ground_state": {"method": "r²SCAN", "program": "our DFT code", "energy_above_hull_meV_per_atom": 3, "magnetic_order": "none"}, "notes_on_the_results": {"notes": ["The remaining notes are on the crystal's structure and ground state.", "Learned potentials relaxed some other structures of this formula and put them higher, and DFT didn't calculate them, so one may still be lower."]}, "run_times": {"this_property": ["Our DFT code, r²SCAN single point with Bader charges (36 atoms, 80 k-points): 30 s on 16 vCPUs (AMD EPYC)."]}}